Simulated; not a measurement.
{"title": "Selective deposition: the packing of a layer of PhCOOH [benzoic acid] on amorphous Al₂O₃ with 7.2 OH per nm²", "series": [{"series": "Selective deposition: a layer of PhCOOH [benzoic acid] on each surface", "what_changes": "the surface"}, {"series": "Selective deposition: a layer of each inhibitor on amorphous Al₂O₃ with 7.2 OH per nm²", "what_changes": "the inhibitor"}], "layer": "a layer of C₇H₅O₂ from PhCOOH, held by O–Al bonds, in place of some of the face's OH", "equation": "PhCOOH + OH* → C₇H₅O₂* + H₂O", "notation": "A star marks what is bound to the surface.", "method": {"slab": "The slab was cut from a glass that the learned potential PET-MAD-S 1.6 quenched from the melt, and that r²SCAN+rVV10 relaxed to zero stress. Its lower part is held, and carries three split water molecules. That potential placed the water, and annealed the slab, and r²SCAN+rVV10 then chose among several forms. For this record DFT relaxed all but the 52 held atoms of the slab's 111 (Al₃₆H₁₄O₆₁), in a periodic cell of 10.36 by 10.70 Å at 90° (1.11 nm²) that is 32.5 Å high.", "dft": "Plane-wave PAW DFT in our DFT code, with a cutoff of 540 eV (around which the plane waves fade out), the Γ point alone, Gaussian smearing of 0.01 eV and a dipole correction. Each gas is one molecule in a box, at the same cutoff. Structures were converged on r²SCAN+rVV10's own forces, nearly always to 0.04 eV/Å, and to 0.1 unless a doubt says otherwise, by our optimiser, in which a learned potential only chooses the next point. Each energy is then a single point with a search for lower electronic states, magnetic ones included. The values in HSE06-D3(BJ), optB88-vdW, rev-vdW-DF2 and ωB97M-V are such single points on r²SCAN+rVV10's structures, and not those methods' own minima or saddles. VASP 6.6.1 repeated r²SCAN+rVV10's single points, with its own PAW datasets and a cutoff of 600 eV.", "form": "Its form is the product of a first reaction on the clean face: condensation of its O–H with the face's O–H group. Our rule on r²SCAN+rVV10's rates picked it as the likeliest to last, of the forms that were calculated.", "search": "Molecules were added one at a time, from 477 starts in all, which the potential PET-MAD (PET-MAD-S 1.6, learned from r²SCAN without spin), with D3(BJ) added, relaxed and ranked. In that search each took the lowest site that was left, and the earlier ones kept theirs, though DFT may have preferred other sites at each coverage. The best were also annealed from 450 K with a second learned potential. At each listed coverage DFT took a few steps from the best few of each search, and relaxed the lowest. A lower packing may exist.", "lower_forms": "In r²SCAN+rVV10, the search for a precursor's reactions on this layer found the layer with a hole 0.10 eV lower. In r²SCAN+rVV10, a start from the packing of an inhibitor with other tails found the cell with 1 molecule 0.07 eV lower, the cell with 3 molecules 0.46 eV lower and the cell with 4 molecules 0.53 eV lower. In r²SCAN+rVV10, a start with one of the face's OH groups on another Al atom found the cell with 2 molecules 0.19 eV lower. DFT relaxed each such form, in which molecules or protons have moved, and perhaps some of the face's own atoms and bonds. The energies below are the lowest forms', but the structures, their other properties and the run times are the first search's. ωB97M-V wasn't run on all those forms, so some energies lack it. r²SCAN+rVV10 in VASP wasn't run on all those forms, so some energies lack it."}, "known_errors": ["This method's transition states missed our check against measurements: r²SCAN+rVV10 put 18 of 19, mostly of small molecules on silicon and metals, lower against the gas than experiments do, and was off by 0.38 eV on average (76% of their mean size, or 3.7 decades in a rate at 250 °C), and rev-vdW-DF2 by 0.30 eV (59%). A second check judged r²SCAN+rVV10's mean errors by pass marks that we fixed beforehand. Its measurements are mostly of small molecules, and its desorptions mostly of weakly bound ones, near 200 K. The 55 free-energy barriers to desorption from metals were 22% off, mostly too high, which passes, but is no better than guessing one value for all (rev-vdW-DF2 was 30% off, mostly too low, and misses). Without Au and Ag r²SCAN+rVV10's error is 32%, which would miss. The 31 on bare oxides and graphite were 18% off, which passes (rev-vdW-DF2 was 29% off, and misses). The 20 prefactors of desorption were 1.5 decades off, mostly too high, which only just passes, but is no better than guessing one value for all. The 16 free-energy barriers to a first reaction on metals were 26% off, mostly too low, which misses (rev-vdW-DF2 was 26% off, mostly too low, and misses). The 14 free-energy barriers to a layer's decomposition on metals were 51% off, mostly too high, which misses, and is no better than guessing one value for all (rev-vdW-DF2 was 50% off, and misses). The worst was four times too high, in a perfect layer that left its fragments no free site, and 3 more layers gave no value. The 10 chances that a precursor reacts at a collision were 4.2 decades off, too high in 8, which misses, and is no better than guessing one value for all (rev-vdW-DF2 was 4.0 decades off, too high in 8, and misses). About half of those references are our estimates from the dose that saturates a face, whereas the calculation is for its best site. The 12 chances that H₂ or CH₄ reacts at a collision with a metal were 1.6 decades off, too high in 12, which passes (rev-vdW-DF2 was 1.0 decades off, too high in 10, and passes). The 43 full layers' densities were 27% off, which misses. On metals the outcome was right for 42 of 43 molecules that react on heating, and 18 of 27 that leave whole, which misses. Another 5 of its slowest cases hadn't ended. No rate was checked for a precursor of Mo, Ru or Hf, on a native oxide, or for any precursor on a layer.", "Of 30 random early layers that were searched again, twice as hard and from another seed, 28 (nine on conductors) were compared in r²SCAN+rVV10, as the other two had since been given another form. The full layer's count changed in 10 (36%), by one molecule in seven and by two in three, so its density is rough. At the same coverage the mean energy of adding moved by 0.05 eV on average (4% of its mean size), either way. The first molecule's moved by over 0.1 eV in five, and by 0.69 eV (32%) at most.", "This is one patch of 1.1 nm² of one glass, whose sites differ from each other and from other patches'.", "Every molecule takes one form, that of the first on the clean face, and counts only if it lies about as close to the face as that. Later reactions, such as further bonds to the face or cross-links, are left out, as are the barriers to adding each molecule. The cell holds a whole number of molecules, so the density comes in steps of 0.90 per nm². A real layer has disorder and gaps that so small a cell can't show.", "Energies are electronic ones, extrapolated to no smearing, with no zero-point, thermal or entropy terms and no spin–orbit coupling. They hold for this slab and coverage, and the slab's size wasn't varied for this case.", "These are calculated steps on ideal slabs, and no forecast of whether or where a film grows, even where the methods agree. A rule that we built on such steps called 22 of 50 published cases of selective deposition rightly (44%), where always saying “no selectivity” gets 25.", "The Al₂O₃ slab isn't in its lowest form. The values here count from the slab as it was prepared, unless they say otherwise."], "coverages": {"about": "An energy of adding is the equation's, for each molecule that was added since the row before, and is negative where that is favourable. Heights are those of each molecule's top atom above the clean face's four highest heavy atoms. The hidden share and the widest opening (a circle's diameter) are of the molecules' van der Waals spheres, seen from straight above. The spacing is the mean distance to the nearest molecule's foot. Charges are Bader's, for each molecule's largest fragment. All but the energies are r²SCAN+rVV10's.", "in_order": [{"molecules": 0, "per_nm2": 0.0, "protons_on_the_face": {"O–H": 8}, "dipole_e_Å": -0.24, "levels_from_the_vacuum_eV": {"highest_filled": -6.72, "lowest_empty": -2.13}}, {"molecules": 1, "per_nm2": 0.9, "energy_of_adding_eV": {"r²SCAN+rVV10": -0.94, "rev-vdW-DF2": -0.78, "optB88-vdW": -0.92, "HSE06-D3(BJ)": -0.97, "ωB97M-V": -1.05}, "bonds_to_the_face": {"O–Al": {"for_each_molecule": 2.0, "mean_Å": 2.01}}, "hydrogen_bonds": {"the face's O–H to its O": {"for_each_molecule": 1.0, "mean_Å": 2.14}}, "heights_Å": [4.0], "spacing_Å": 10.4, "hidden_share": 0.3, "widest_opening_Å": 7.6, "charge_e": -0.89, "protons_on_the_face": {"O–H": 7}, "dipole_e_Å": 0.23, "levels_from_the_vacuum_eV": {"highest_filled": -6.02, "lowest_empty": -1.95}}, {"molecules": 2, "per_nm2": 1.8, "bonds_to_the_face": {"O–Al": {"for_each_molecule": 1.5, "mean_Å": 1.88}}, "hydrogen_bonds": {"the face's O–H to its O": {"for_each_molecule": 1.5, "mean_Å": 1.91}}, "heights_Å": [1.7, 4.2], "spacing_Å": 6.2, "hidden_share": 0.66, "widest_opening_Å": 3.9, "charge_e": -0.87, "protons_on_the_face": {"O–H": 6}, "dipole_e_Å": 0.01, "levels_from_the_vacuum_eV": {"highest_filled": -6.29, "lowest_empty": -2.6}}, {"molecules": 3, "per_nm2": 2.7, "bonds_to_the_face": {"O–Al": {"for_each_molecule": 1.3, "mean_Å": 1.85}}, "hydrogen_bonds": {"the face's O–H to its O": {"for_each_molecule": 1.0, "mean_Å": 1.87}}, "heights_Å": [3.0, 4.3, 5.4], "spacing_Å": 4.2, "hidden_share": 0.82, "widest_opening_Å": 3.0, "charge_e": -0.87, "protons_on_the_face": {"O–H": 5}, "dipole_e_Å": 0.13, "levels_from_the_vacuum_eV": {"highest_filled": -6.19, "lowest_empty": -2.24}}, {"molecules": 4, "per_nm2": 3.6, "bonds_to_the_face": {"O–Al": {"for_each_molecule": 1.2, "mean_Å": 1.84}}, "hydrogen_bonds": {"the face's O–H to its O": {"for_each_molecule": 0.8, "mean_Å": 1.74}}, "heights_Å": [4.1, 5.2, 5.5, 5.6], "spacing_Å": 3.8, "hidden_share": 0.91, "widest_opening_Å": 2.0, "charge_e": -0.86, "protons_on_the_face": {"O–H": 4}, "dipole_e_Å": 0.24, "levels_from_the_vacuum_eV": {"highest_filled": -5.82, "lowest_empty": -1.87}}, {"molecules": 5, "per_nm2": 4.5, "is": "the full layer", "bonds_to_the_face": {"O–Al": {"for_each_molecule": 2.0, "mean_Å": 1.95}}, "hydrogen_bonds": {"the face's O–H to its O": {"for_each_molecule": 0.4, "mean_Å": 1.84}}, "heights_Å": [4.6, 5.0, 5.7, 5.8, 6.2], "spacing_Å": 3.7, "hidden_share": 0.95, "widest_opening_Å": 1.2, "charge_e": -0.88, "protons_on_the_face": {"O–H": 3}, "dipole_e_Å": 0.67, "levels_from_the_vacuum_eV": {"highest_filled": -4.9, "lowest_empty": -2.25}}, {"molecules": 6, "per_nm2": 5.4, "is": "one more than the full layer", "bonds_to_the_face": {"O–Al": {"for_each_molecule": 1.8, "mean_Å": 1.93}}, "hydrogen_bonds": {"the face's O–H to its O": {"for_each_molecule": 0.3, "mean_Å": 1.52}}, "heights_Å": [3.7, 5.4, 5.6, 5.7, 6.3, 6.6], "spacing_Å": 2.8, "hidden_share": 0.99, "widest_opening_Å": 0.5, "charge_e": -0.87, "protons_on_the_face": {"O–H": 2}, "dipole_e_Å": 0.48, "levels_from_the_vacuum_eV": {"highest_filled": -5.16, "lowest_empty": -2.07}}]}, "full_layer": {"criterion": "By our own criterion the layer is full once further molecules would each gain over 1.0 eV less than the first, on average. That is, roughly and within bounds of our own, how much more weakly a molecule could bind and still be taken up and stay at 200 °C.", "molecules": 5, "per_nm2": 4.5, "count_by_each_method_among_the_listed_coverages": {"r²SCAN+rVV10": 5, "rev-vdW-DF2": 5, "optB88-vdW": 5, "HSE06-D3(BJ)": 5, "ωB97M-V": 5}}, "values": [{"quantity": "the energy of adding the first molecule", "eV": {"r²SCAN+rVV10": -0.94, "rev-vdW-DF2": -0.78, "optB88-vdW": -0.92, "HSE06-D3(BJ)": -0.97, "ωB97M-V": -1.05}, "agreement": "The slab's 5 methods with dispersion agree on the sign, and span 0.27 eV, or 29% of r²SCAN+rVV10's value."}, {"quantity": "the mean energy of adding a molecule, up to the full layer", "eV": {"r²SCAN+rVV10": -0.68, "rev-vdW-DF2": -0.57, "optB88-vdW": -0.78, "HSE06-D3(BJ)": -0.73, "ωB97M-V": -0.79, "r²SCAN+rVV10 in VASP": -0.69}, "agreement": "The slab's 5 methods with dispersion agree on the sign, and span 0.22 eV, or 32% of r²SCAN+rVV10's value."}], "structure": {"about": "The full layer as r²SCAN+rVV10 relaxed it, in Å, without the hydrogens on carbon. The vacuum lies along +z.", "cell_in_the_plane": [[10.36, 0.0], [-0.07, 10.7]], "molecules": ["O 3.17 8.52 16.65; C 2.41 8.81 17.64; O 1.19 9.06 17.54; C 3.05 8.78 18.98; C 4.42 8.55 19.12; C 4.98 8.45 20.38; C 4.18 8.58 21.52; C 2.82 8.83 21.38; C 2.26 8.93 20.12", "O 7.96 2.37 16.99; C 7.68 1.31 17.61; O 7.39 0.23 17.03; C 7.76 1.34 19.09; C 8.43 2.39 19.71; C 8.58 2.40 21.09; C 8.03 1.38 21.86; C 7.33 0.34 21.24; C 7.20 0.32 19.86", "O 8.72 8.94 16.74; C 8.97 7.73 16.92; O 9.02 6.88 15.94; C 9.29 7.21 18.25; C 9.01 7.97 19.38; C 9.33 7.48 20.64; C 9.98 6.25 20.76; C 10.28 5.50 19.62; C 9.92 5.97 18.37", "O 10.55 2.37 17.01; C 11.65 1.73 16.83; O 11.98 1.17 15.76; C 12.57 1.72 17.99; C 12.06 1.62 19.28; C 12.91 1.62 20.37; C 14.28 1.78 20.17; C 14.79 1.93 18.89; C 13.94 1.87 17.79", "O 7.00 5.58 17.15; C 5.75 5.64 17.44; O 4.85 5.91 16.62; C 5.37 5.38 18.85; C 4.02 5.38 19.21; C 3.66 5.19 20.53; C 4.63 4.98 21.50; C 5.98 4.97 21.15; C 6.35 5.17 19.82"], "atoms_of_the_face_that_they_are_bonded_to": "Al 0.49 1.23 13.84; Al 5.12 6.10 14.49; Al 2.79 8.37 14.83; Al 9.27 2.56 15.70; Al 8.13 10.21 15.48; Al 10.04 7.03 14.37; Al 7.54 5.54 15.38"}, "run_times": ["search for a layer's packing with the learned potential PET-MAD and D3(BJ), 7 runs (125 to 209 atoms): 447 to 1,040 s each on 32 vCPUs (AMD EPYC, Intel Xeon).", "r²SCAN+rVV10 relaxation in our DFT code, with the learned potential PET-MAD choosing the steps, 3 runs (111 to 159 atoms): 16 to 124 s each on 16 vCPUs (AMD EPYC).", "r²SCAN+rVV10 single point in our DFT code, with a search for lower electronic states, 9 runs (111 to 183 atoms): 47 to 257 s each on 16 vCPUs (AMD EPYC, Intel Xeon).", "anneals by molecular dynamics, and relaxations with a learned potential, and not DFT, 6 runs (123 to 183 atoms): 104 to 139 s each on one shared H100.", "r²SCAN+rVV10 start of a relaxation in our DFT code, with the learned potential PET-MAD choosing the steps, 30 runs (123 to 183 atoms): 33 to 263 s each on 16 vCPUs (AMD EPYC, Intel Xeon).", "r²SCAN+rVV10 relaxation of a molecule in our DFT code, with the learned potential PET-MAD choosing the steps, 2 runs (3 to 15 atoms): 28 to 33 s each on 8 vCPUs (AMD EPYC, Intel Xeon).", "r²SCAN+rVV10 single point of a molecule in our DFT code, with a search for lower electronic states, 2 runs (3 to 15 atoms): 14 to 41 s each on 8 vCPUs (AMD EPYC, Intel Xeon).", "search for a layer's weakest molecule with the learned potential PET-MAD and D3(BJ) (181 atoms): 140 s on 16 vCPUs (Intel Xeon).", "rev-vdW-DF2 single point in our DFT code, with a search for lower electronic states, 8 runs (111 to 183 atoms): 28 to 148 s each on 16 vCPUs (AMD EPYC, Intel Xeon).", "optB88-vdW single point in our DFT code, with a search for lower electronic states, 8 runs (111 to 183 atoms): 30 to 278 s each on 16 vCPUs (AMD EPYC, Intel Xeon).", "HSE06-D3(BJ) single point in our DFT code, with a search for lower electronic states (111 atoms): 18 s on one H200.", "ωB97M-V single point in our DFT code, with a search for lower electronic states (111 atoms): 29 s on one H200.", "HSE06-D3(BJ) single point in our DFT code, with a search for lower electronic states, 7 runs (123 to 183 atoms): 161 to 569 s each on 16 vCPUs (AMD EPYC, Intel Xeon).", "ωB97M-V single point in our DFT code, with a search for lower electronic states, 7 runs (123 to 183 atoms): 796 to 3,671 s each on 16 vCPUs (AMD EPYC, Intel Xeon).", "rev-vdW-DF2 single point of a molecule in our DFT code, with a search for lower electronic states, 2 runs (3 to 15 atoms): 17 to 83 s each on 8 vCPUs (AMD EPYC, Intel Xeon).", "optB88-vdW single point of a molecule in our DFT code, with a search for lower electronic states, 2 runs (3 to 15 atoms): 16 to 86 s each on 8 vCPUs (AMD EPYC, Intel Xeon).", "HSE06-D3(BJ) single point of a molecule in our DFT code, with a search for lower electronic states, 2 runs (3 to 15 atoms): 17 to 127 s each on 8 vCPUs (AMD EPYC, Intel Xeon).", "ωB97M-V single point of a molecule in our DFT code, with a search for lower electronic states, 2 runs (3 to 15 atoms): 40 to 406 s each on 8 vCPUs (AMD EPYC, Intel Xeon)."]}